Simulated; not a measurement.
{"formula": "Ba4Zr3TiO12", "space_group": "I4mm", "property": "barrier to an ion's migration", "of": {"ion": "O", "charge": -2, "mechanism": "vacancy", "path": "the easiest"}, "method": {"name": "HSE06 in a supercell, on paths from nudged elastic bands in the learned potential PET-MAD", "program": "The DFT code, with UPET 0.3.1 and ASE 3.30 for the paths", "known_error": "In our tests on 21 barriers of charged defects in insulators, nearly all of them vacancies, HSE06 missed the measured one by 0.16 eV on average and was too low in 17, where r²SCAN missed by 0.13 eV."}, "notes": ["The barrier is the least energy, above the lowest form of one isolated vacancy, at which the hops that were found join into an endless path. The energy to make the vacancy, its binding to other defects, and zero-point motion are left out.", "The supercell has 80 atoms and repeats every 11.7 Å, with the crystal's lattice held. The vacancy is made by removing O²⁻, against a uniform background charge, so no polaron goes with it. The lattice is r²SCAN's, and HSE06's own could give another barrier. The potential has no notion of charge, so its own energies may be those of another charge.", "The potential's own values and the size corrections come from structures that the learned potential PET-MAD relaxed and DFT didn't. The potential was trained on r²SCAN, and has no notion of charge.", "Each energy has its own size correction, for the strain between the defect and its periodic copies, which the potential finds in a cell of 320 atoms. By a sum over point charges, the charge's interaction with its copies makes the barrier too high by about 0.4 eV divided by the static permittivity, which wasn't calculated.", "HSE06 samples the supercell's whole zone with one special k-point.", "An element's sites are numbered in the order in which the structure lists them.", "Fixed settings of the search for hops, unless a run says otherwise: BFGS relaxes the defect's forms to 0.015 eV/Å or for 150 steps, whichever comes first. A band starts with 5 to 9 images between its ends, and has springs of 1 eV/Å² and the improved tangent. FIRE moves it to 0.3 eV/Å or for 25 steps, and then, with its top image climbing and looser limits for the others, to 0.04 eV/Å or for 80 steps. A band that passes a resting place is split there. A top image that hasn't settled is then moved on its own, by BFGS. A hop is given up if its ends relax to other places, if over 0.12 eV/Å is left on its top image, or if an atom jumps over 2.2 Å between images. In a larger cell BFGS relaxes each form and saddle to 0.01 eV/Å or for 110 steps, with a saddle kept from moving along its band. Any band still running 120 minutes into the search is stopped, and so is any relaxation at 180 minutes.", "Fixed settings of DFT's correction of a hop: it takes up to 10 quasi-Newton steps, which start from the potential's force constants and move no atom over 0.2 Å. They end once the next is predicted to change the energy by under 0.02 eV, or 0.06 after the last that is allowed, and that change is added. A saddle whose first forces reach 0.15 eV/Å (rms) is also tested by a step off it, if any step is left. HSE06 takes its own such steps after the semilocal functional's, from that one's geometry and force constants wherever it has settled the cell.", "The remaining notes are on the crystal's structure and ground state.", "In a wide-gap oxide of Ti, V, Nb, Ta, Mo or W, the gap in r²SCAN is typically 0 to 15% below the measured edge of absorption, by our tests."], "caution": "Some of these results are doubtful; see the notes after them.", "structure": {"cell": {"a": 8.302, "c": 8.323}, "sites": [["Ba", "8c", 0.2495, 0.2495, 0], ["Zr", "2a", 0, 0, 0.2465], ["Zr", "4b", 0, 0.5, 0.2521], ["Ti", "2a", 0, 0, 0.7446], ["O", "2a", 0, 0, -0.0012], ["O", "2a", 0, 0, 0.5141], ["O", "4b", 0, 0.5, 0.0032], ["O", "8d", 0.2421, 0, 0.7533], ["O", "8d", 0.25, 0, 0.2558]], "relaxed_in": "r²SCAN", "starting_structure": "an ordered model of a disordered alloy, made by putting other elements into a structure from the Materials Project or the Crystallography Open Database and relaxing it with the learned potential PET-OMat"}, "values": {"barrier_eV": 1.26, "path_crosses_the_crystal": "in the ab plane", "hops_calculated_in_DFT": [{"between": "O4 and O3", "length_Å": 2.99, "direction": "along ⟨101⟩", "saddle_above_the_lowest_form_eV": 1.26}, {"between": "O1 and O5", "length_Å": 2.98, "direction": "along ⟨101⟩", "saddle_above_the_lowest_form_eV": 1.26}, {"between": "O2 and O5", "length_Å": 2.99, "direction": "along ⟨101⟩", "saddle_above_the_lowest_form_eV": 1.29}, {"between": "O4 and O5", "length_Å": 2.98, "direction": "along ⟨110⟩", "saddle_above_the_lowest_form_eV": 1.31}, {"between": "O4 and O3", "length_Å": 2.98, "direction": "along ⟨101⟩", "saddle_above_the_lowest_form_eV": 1.33}], "energy_above_the_lowest_form_eV": {"O1": 0.0, "O2": 0.0, "O4": 0.02, "O3": 1.11, "O5": 1.16}, "neighbours_of_the_moving_ion": {"at_the_limiting_saddle": "1 Zr at 1.93 Å and 2 Ba at 2.54 Å", "nearest_other_atom_there": "O at 2.83 Å", "nearest_Zr_there_had_they_not_moved": "1.73 Å", "nearest_Zr_when_it_is_on_its_lattice_site": "2 at 2.08 Å"}, "size_correction_in_the_barrier_eV": -0.06, "by_the_learned_potential_alone": {"barrier_eV": 1.44, "energies_along_the_limiting_hop_without_size_correction_eV": [0.03, 0.3, 1.1, 1.51, 1.39, 1.14, 1.02], "limiting_hop_bows_by_Å": 0.2}}, "ground_state": {"method": "r²SCAN", "program": "dft", "energy_above_hull_meV_per_atom": 10, "magnetic_order": "none"}, "notes_on_the_results": {"notes": ["As the potential relaxes it, without DFT, the vacancy is lowest at O1. It is 0.01 eV higher at O2, 0.03 eV higher at O4, 1.04 eV higher at O3 and 1.07 eV higher at O5.", "The path also needs 1 other kind of hop, with a lower saddle, which this calculation left to the potential.", "For comparison, r²SCAN by the DFT code puts the limiting saddle 1.31 eV above the same form of the vacancy, with the same correction for the cell's size, where HSE06 has 1.26.", "On the vacancy as r²SCAN had relaxed it, HSE06 found forces of 0.06 eV/Å (rms), and took 1 step, which moved atoms by up to 0.06 Å. On the saddle as r²SCAN had relaxed it, HSE06 found forces of 0.09 eV/Å (rms), and took 1 step, which moved atoms by up to 0.09 Å.", "HSE06's barrier was sought only for the easiest path. In the semilocal functional, the easiest path takes 1.31 eV, and joining hops into one network in all three directions takes 1.33 eV, by a calculation that rests partly on structures which only the potential relaxed.", "In the supercell the potential has 1.50 eV for the saddle that limits its own easiest path, and on the same structures, with no atom moved, a second potential, PET-OMat, has 1.31 eV.", "The search follows a limited number of forms and hops, and can miss a lower path. Of 22 candidate hops, 9 were followed to a saddle."]}, "run_times": {"this_property": ["HSE06 single point, 31 runs: from 18 s (20 atoms, 16 k-points) to 94 s (79 atoms, 1 k-point, charged cell) on 16 vCPUs, summing to 26 min.", "r²SCAN single point, 21 runs: from 10 s (20 atoms, 16 k-points) to 38 s (79 atoms, 1 k-point, charged cell) on 4 vCPUs (AMD EPYC), summing to 9.6 min.", "The learned potential PET-MAD, relaxations and nudged elastic bands for a vacancy's hops (79 atoms, at least 9 paths, minima and saddles relaxed again with 319 atoms): 8.8 min on 16 vCPUs (Intel Xeon).", "The learned potential PET-MAD, finite-difference Hessian to precondition DFT's steps, 10 runs (79 atoms): 63 to 89 s each on 4 vCPUs, summing to 12 min.", "Together these used 11 vCPU-hours."]}}